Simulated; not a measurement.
{"formula": "Cu2In2SiS6", "space_group": "Cc", "property": "Seebeck coefficient against doping and temperature", "of": {"carriers": "holes"}, "method": {"name": "Boltzmann equation at a constant relaxation time, on r²SCAN's bands with spin–orbit coupling", "program": "The DFT code and BoltzTraP2 26.3.1", "known_error": "In our tests on 18 doped crystals with gaps under 1 eV in r²SCAN, it missed 76 measured coefficients by 24 μV/K in the median, and nine in ten by under 100. Our checks add no k-points between the lines that a note describes, so a value can occasionally be off by several times what they show, above all where many bands cross near an edge, as in a supercell."}, "notes": ["Each mass is that of one parabolic band with as many holes and the same conductivity or Seebeck coefficient. Those are of the holes alone, and count the undoped crystal's own among them.", "The values without an axis are for grains of all orientations side by side. In so low a symmetry the axes are the conductivity's principal ones, which are found anew at each doping and temperature.", "While one sign of carrier conducts, the coefficient depends on how the relaxation time changes with energy, and not on its length. The second set of values has scattering in proportion to the density of states, which in doped crystals missed measurements by more, nearly always falling short, and sometimes had the wrong sign.", "Doping only moves the Fermi level in the static crystal's bands, which is crude at 10²¹ per cm³. Phonon drag and polarons are left out, and whether the crystal can be so doped or so heated isn't calculated.", "The remaining notes are on the crystal's structure and ground state.", "r²SCAN puts Cu's and Ag's filled d levels too high, so such a compound's gap is typically 0.6 to 1.1 eV too narrow, and can close."], "caution": "Some of these results are doubtful; see the notes after them.", "values": {"net_doping_per_cm3": [1e+18, 1e+19, 1e+20, 1e+21], "seebeck_coefficient_microvolt_per_K": {"300 K": [607, 411, 231, 102], "600 K": [710, 535, 340, 161], "900 K": [-306, 456, 388, 198]}, "seebeck_coefficient_with_scattering_by_density_of_states_microvolt_per_K": {"300 K": [507, 310, 129, 27], "600 K": [63, 425, 241, 81], "900 K": [-444, -446, 245, 127]}, "seebeck_coefficient_by_axis_microvolt_per_K": {"best conducting": {"300 K": [598, 402, 225, 105], "600 K": [719, 536, 341, 166], "900 K": [-382, 506, 393, 203]}, "second": {"300 K": [594, 397, 216, 115], "600 K": [714, 540, 347, 170], "900 K": [-210, 456, 394, 202]}, "third": {"300 K": [654, 457, 270, 79], "600 K": [687, 526, 328, 138], "900 K": [-324, 352, 368, 180]}}, "conductivity_over_relaxation_time_1e18_per_ohm_m_s": {"300 K": [0.013, 0.13, 1.2, 9.0], "600 K": [0.0088, 0.086, 0.84, 7.0], "900 K": [0.058, 0.07, 0.62, 5.5]}, "conductivity_over_relaxation_time_by_axis_1e18_per_ohm_m_s": {"best conducting": {"300 K": [0.02, 0.2, 1.8, 13], "600 K": [0.013, 0.12, 1.2, 10], "900 K": [0.061, 0.099, 0.9, 8.1]}, "second": {"300 K": [0.013, 0.13, 1.1, 8.5], "600 K": [0.0078, 0.077, 0.75, 6.8], "900 K": [0.058, 0.065, 0.57, 5.2]}, "third": {"300 K": [0.0073, 0.073, 0.73, 5.8], "600 K": [0.0059, 0.057, 0.56, 4.2], "900 K": [0.054, 0.047, 0.38, 3.1]}}, "undoped_seebeck_coefficient_microvolt_per_K": {"600 K": -560, "900 K": -389}, "undoped_seebeck_coefficient_with_scattering_by_density_of_states_microvolt_per_K": {"600 K": -627, "900 K": -401}, "undoped_seebeck_coefficient_by_axis_microvolt_per_K": {"best conducting": {"600 K": -611, "900 K": -420}, "second": {"600 K": -492, "900 K": -396}, "third": {"600 K": -568, "900 K": -345}}, "undoped_conductivity_over_relaxation_time_1e18_per_ohm_m_s": {"600 K": 0.0038, "900 K": 0.088}, "undoped_conductivity_over_relaxation_time_by_axis_1e18_per_ohm_m_s": {"best conducting": {"600 K": 0.0042, "900 K": 0.098}, "second": {"600 K": 0.0036, "900 K": 0.083}, "third": {"600 K": 0.0035, "900 K": 0.083}}, "undoped_carriers_of_each_sign_per_cm3": {"600 K": 3.3e+16, "900 K": 8.7e+17}, "fermi_level_below_the_valence_band_top_eV": {"300 K": [-0.11, -0.05, 0.01, 0.11], "600 K": [-0.31, -0.19, -0.07, 0.07], "900 K": [-0.5, -0.35, -0.17, 0.02]}, "conductivity_mass_in_electron_masses": {"300 K": [2.1, 2.2, 2.3, 3.1], "600 K": [3.3, 3.3, 3.4, 4.0], "900 K": [4.5, 4.5, 4.6, 5.1]}, "seebeck_mass_in_electron_masses": {"300 K": [2.4, 2.4, 2.7, 3.7], "600 K": [3.2, 3.2, 3.2, 3.4], "900 K": [3.2, 3.2, 3.2, 3.1]}, "highest_power_factor_over_relaxation_time_1e10_W_per_m_K2_s": {"300 K": 9.8, "600 K": 18, "900 K": 22}, "doping_at_that_power_factor_per_cm3": {"300 K": 7e+20, "600 K": 9e+20, "900 K": 1e+21}, "seebeck_coefficient_at_that_power_factor_microvolt_per_K": {"300 K": 120, "600 K": 170, "900 K": 198}, "gap_of_these_bands_eV": 0.77}, "structure": {"cell": {"a": 11.919, "b": 6.812, "c": 12.011, "beta": 110.34}, "sites": [["Cu", "4a", 0, 0.1156, 0], ["Cu", "4a", 0.2008, 0.2714, 0.6548], ["In", "4a", 0.0167, 0.3814, 0.3053], ["In", "4a", 0.3416, 0.0711, 0.9984], ["Si", "4a", 0.267, 0.2407, 0.2401], ["S", "4a", 0.0196, 0.2276, 0.4967], ["S", "4a", 0.1906, 0.2607, 0.0536], ["S", "4a", 0.1947, 0.0119, 0.7912], ["S", "4a", 0.2143, 0.5, 0.3048], ["S", "4a", 0.3824, 0.2496, 0.6087], ["S", "4a", 0.4546, 0.242, 0.3069]], "relaxed_in": "r²SCAN", "starting_structure": "a calculated one from the Materials Project"}, "ground_state": {"method": "r²SCAN", "program": "dft", "energy_above_hull_meV_per_atom": 47, "magnetic_order": "none"}, "notes_on_the_results": {"notes": ["The undoped crystal's own electrons and holes change the coefficient by 10 μV/K or more up to 10¹⁸ per cm³ at 600 K and up to 10¹⁹ at 900 K, and the second set's often at heavier doping and lower temperature too. Those values, of which some even have their sign reversed, hang on the gap, and on giving electrons and holes the same relaxation time. r²SCAN usually makes a gap too narrow.", "The bands have a gap of 0.77 eV, against a gap of 0.78 eV without spin–orbit coupling.", "Within 0.3 eV of their top, the valence bands have maxima at Γ (one valley), at Γ (one valley, 0.09 eV lower), at Γ (one valley, 0.17 eV lower), at the zone-boundary point k = (0, 0, 0.5) (one valley, in one spin–orbit branch, 0.23 eV lower) and further off at other points. Here k is in the reciprocal axes of the conventional cell. Valleys with a barrier of under 15 meV between them count as one. Where the coupling parts the spins, a valley that is named for a point may lie beside it. Where two bands cross, the interpolation can make the crossing look like a valley.", "The sums count the calculated bands' states within 1.2 eV of the band edges, with BoltzTraP2's limit on the Fermi function's argument (fd._FD_XMAX) set to 60. For the second set, our script finds the mean squared velocity at each energy in bins of 0.005 meV, on up to eight randomly shifted k-meshes.", "BoltzTraP2 interpolated the bands from 1,333 k-points that symmetry leaves distinct, and misses further points near the edges by about 1 meV. The crystal's lattice planes lie up to 11.3 Å apart, so each k-point near a band edge was put on a line of 16 across the zone, at right angles to those planes. As a check, the sums were repeated with lines of half as many, and with a Fourier series that is smoother from one line to the next, each time with other random shifts. That changes the given tables of Seebeck coefficients and conductivities by 5% or less, with a coefficient's size taken as at least 86 μV/K and at most 500.", "The undoped values hang on the gap, and the coefficient above all on the assumption that electrons and holes have the same relaxation time. At 600 K they hold only for a perfect crystal, since a real one's defects can outnumber so few carriers. At 300 K so few carriers cross the gap that they aren't given.", "The highest power factor is sought among the dopings of 10¹⁷ to 10²¹ per cm³ that give the coefficient the carriers' own sign, and leave the Fermi level within 0.5 eV of the gap. At 900 K it is still rising at one of those limits."]}, "run_times": {"this_property": ["r²SCAN+SOC single point with band energies, 3 runs (22 atoms, 50 k-points): from 55 s (bands at 36 k-points) to 93 s (bands at 78 k-points) on 16 vCPUs (AMD EPYC), summing to 3.5 min.", "r²SCAN+SOC single point with band energies, 7 runs (22 atoms, 50 k-points): from 4.0 min to 12 min (both of those: bands at 174 k-points) on 16 vCPUs (Intel Xeon), summing to 56 min.", "BoltzTraP2, band interpolation and Boltzmann transport, 3 runs (22 atoms, 34 bands): from 27 s to 48 s (both of those: 1,333 irreducible k-points) on 4 vCPUs (AMD EPYC), summing to 1.8 min.", "BoltzTraP2, band interpolation and search for valleys (22 atoms, 34 bands, 122 irreducible k-points): 4 s on 4 vCPUs (Intel Xeon).", "Together these used 16 vCPU-hours."]}}